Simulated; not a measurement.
{"formula": "Cu5Co19O32", "space_group": "Cm", "property": "relaxed structure and formation energy", "method": {"name": "r²SCAN+U (U = 3 eV on Cu and 2.3 eV on Co)", "program": "dft", "known_error": "On oxides, oxysalts and halides of mono- and divalent Cu in our tests, each left out of the fit of its elements' energies, it missed measured formation enthalpies by 0.02 eV per atom on average. Its competing phases and elements may have used any of our builds. Put on one zero, their energies agreed within 0.13 meV per atom in nine of ten, but about one magnetic run in fifty ended in another state."}, "notes": ["A learned potential took the relaxation's first steps, and DFT finished it. No distortion of lower symmetry was looked for, except any that an order of spins or orbitals brings, so the crystal may be unstable against one.", "The hull is built from a list of measured and predicted phases of these elements, in the same method. Most of those were relaxed by a learned potential and then loosely by DFT, which in a few left the potential's cell as it was.", "The energies of the metals with a U, and of O₂, F₂ and Cl₂, each have a shift that is fitted to measured formation enthalpies.", "A label such as Cu1 counts that element's sites, in the structure's order.", "The formation energy is relative to Cu's fitted energy, Co's fitted energy and O₂'s fitted energy.", "In our tests on ten oxides and oxychlorides of divalent Cu, the gap in r²SCAN with a U missed measured ones by 0.4 eV on average, and was from 1.0 too narrow to 0.4 too wide.", "r²SCAN+U can choose the wrong magnetic order, or give one to a crystal that really has none.", "Where Cu is beyond divalent, the gap and the moments can be false: r²SCAN with a U gave both to LaCuO₃, whose films are paramagnetic metals (Wang et al., arXiv:2504.07369, 2025).", "With a U, an order of the d orbitals can distort a crystal far more than it really does."], "caution": "Some of these results are doubtful; see the notes after them.", "structure": {"cell": {"a": 9.672, "b": 5.813, "c": 19.082, "beta": 103.13}, "sites": [["Cu", "2a", 0, 0, 0], ["Cu", "2a", 0.0615, 0, 0.188], ["Cu", "2a", 0.3283, 0, 0.9414], ["Cu", "2a", 0.5099, 0, 0.5022], ["Cu", "2a", 0.5723, 0, 0.6891], ["Co", "2a", 0.0419, 0, 0.5959], ["Co", "2a", 0.1654, 0, 0.4706], ["Co", "2a", 0.2637, 0, 0.7524], ["Co", "2a", 0.2869, 0, 0.3454], ["Co", "2a", 0.4085, 0, 0.2204], ["Co", "2a", 0.5323, 0, 0.0944], ["Co", "2a", 0.6643, 0, 0.9707], ["Co", "2a", 0.7537, 0, 0.2513], ["Co", "2a", 0.7955, 0, 0.8468], ["Co", "2a", 0.8201, 0, 0.4397], ["Co", "2a", 0.9181, 0, 0.7212], ["Co", "4b", 0.037, 0.2499, 0.3454], ["Co", "4b", 0.0455, 0.2495, 0.846], ["Co", "4b", 0.2824, 0.2496, 0.0954], ["Co", "4b", 0.2918, 0.25, 0.5959], ["O", "2a", 0.0918, 0, 0.2927], ["O", "2a", 0.0935, 0, 0.7902], ["O", "2a", 0.2313, 0, 0.1493], ["O", "2a", 0.2332, 0, 0.6481], ["O", "2a", 0.3378, 0, 0.0429], ["O", "2a", 0.3422, 0, 0.5419], ["O", "2a", 0.4823, 0, 0.3982], ["O", "2a", 0.4916, 0, 0.8988], ["O", "2a", 0.5837, 0, 0.2892], ["O", "2a", 0.601, 0, 0.7935], ["O", "2a", 0.7233, 0, 0.1472], ["O", "2a", 0.7414, 0, 0.65], ["O", "2a", 0.8369, 0, 0.0428], ["O", "2a", 0.8504, 0, 0.5438], ["O", "2a", 0.9902, 0, 0.4017], ["O", "2a", 0.9902, 0, 0.8986], ["O", "4b", 0.0988, 0.2876, 0.0329], ["O", "4b", 0.1065, 0.2133, 0.5341], ["O", "4b", 0.2207, 0.2162, 0.406], ["O", "4b", 0.2297, 0.2876, 0.9083], ["O", "4b", 0.3532, 0.2163, 0.2849], ["O", "4b", 0.3623, 0.2847, 0.7856], ["O", "4b", 0.4677, 0.2122, 0.1569], ["O", "4b", 0.4772, 0.287, 0.6578]], "relaxed_in": "r²SCAN+U (U = 3 eV on Cu and 2.3 eV on Co)", "before_relaxation": {"source": "a guess, made by putting other elements into another crystal's structure, and relaxing or resizing it with learned potentials", "space_group": "R3m", "cell": {"a": 5.677, "c": 55.608}, "sites": [["Cu", "3a", 0, 0, 0], ["Cu", "3a", 0, 0, 0.0622], ["Cu", "3a", 0, 0, 0.2495], ["Cu", "3a", 0, 0, 0.5004], ["Cu", "3a", 0, 0, 0.5624], ["Co", "3a", 0, 0, 0.1564], ["Co", "3a", 0, 0, 0.3119], ["Co", "3a", 0, 0, 0.4056], ["Co", "3a", 0, 0, 0.6565], ["Co", "3a", 0, 0, 0.7497], ["Co", "3a", 0, 0, 0.8124], ["Co", "3a", 0, 0, 0.906], ["Co", "9b", 0.1669, 0.8331, 0.1144], ["Co", "9b", 0.1666, 0.8334, 0.3642], ["Co", "9b", 0.1672, 0.8328, 0.6146], ["Co", "9b", 0.1669, 0.8331, 0.8643], ["O", "3a", 0, 0, 0.0973], ["O", "3a", 0, 0, 0.2148], ["O", "3a", 0, 0, 0.3465], ["O", "3a", 0, 0, 0.465], ["O", "3a", 0, 0, 0.5975], ["O", "3a", 0, 0, 0.7152], ["O", "3a", 0, 0, 0.8467], ["O", "3a", 0, 0, 0.9652], ["O", "9b", 0.1473, 0.8527, 0.1781], ["O", "9b", 0.1473, 0.8527, 0.9283], ["O", "9b", 0.1476, 0.8524, 0.6782], ["O", "9b", 0.1488, 0.8512, 0.4278], ["O", "9b", 0.1842, 0.8158, 0.8009], ["O", "9b", 0.1845, 0.8155, 0.3012], ["O", "9b", 0.1859, 0.8141, 0.0504], ["O", "9b", 0.1859, 0.8141, 0.5505]]}}, "values": {"formation_energy_eV_per_atom": -1.176, "energy_above_hull_meV_per_atom": 5, "band_gap_eV": 1.11, "density_g_per_cm3": 6.2, "volume_Å3_per_atom": 9.33, "magnetic_order": "antiferromagnetic", "kind_of_order_is_decided_in_this_method": true, "net_moment_μB_per_formula_unit": 0.0, "dimensions_of_bonding": 3, "is_polar": true, "nearest_neighbours_Å": {"Co–O": 1.89, "Cu–O": 1.92}, "neighbours": {"Cu1, Cu2, Cu3, Cu4 and Cu5": "4 O at 1.92 to 1.96 Å [CuO₄ tetrahedron, angles 103 to 125°]", "Co1, Co2, Co4, Co5, Co6, Co7, Co9, Co11, Co12, Co13, Co14 and Co15": "6 O at 1.89 to 1.93 Å [CoO₆ octahedron, angles 80 to 100°]", "Co3, Co8 and Co10": "4 O at 1.94 to 1.95 Å [CoO₄ tetrahedron, angles 106 to 117°]", "O1, O3, O5, O6, O7, O8, O10, O12, O13, O16, O17, O18, O20, O23 and O24": "3 Co at 1.91 to 1.93 Å and 1 Cu at 1.92 to 1.96 Å", "O2, O4, O9, O11, O14, O15, O19, O21 and O22": "4 Co at 1.89 to 1.95 Å"}, "shortest_distances_of_other_pairs_Å": {"Co–Co": 2.8, "Cu–Co": 3.13, "Cu–Cu": 3.41}, "lowest_mixture_of_other_formulas": [{"formula": "Co3O4", "space_group": "Fd-3m", "share_of_atoms": 0.792, "formation_energy_eV_per_atom": -1.309, "structure_is_from": "the Materials Project"}, {"formula": "CuO", "space_group": "C2/c", "share_of_atoms": 0.179, "formation_energy_eV_per_atom": -0.813, "structure_is_from": "the Materials Project"}, {"formula": "O2", "share_of_atoms": 0.03}], "energy_above_that_mixture_meV_per_atom": 5}, "notes_on_the_results": {"notes": ["The crystal's relaxation began in space group R3m with 56 atoms in the primitive cell, and didn't keep that symmetry.", "Through its 4 O, each Cu shares corners with 12 Co. Through its 4 to 6 O, each Co shares edges with 0 to 6 Co, and corners with 0 to 6 Cu and 0 to 12 Co (Co–O–Co 116 to 123°).", "Another structure of this formula, one built by analogy with a form of Zn₅Co₁₉O₃₂, in space group P1, lies 43 meV per atom above the crystal.", "Occupations of the d shells' natural orbitals, out of 1 for each spin, with U = 2.3 eV on Co and 3 eV on Cu: Cu5, majority 0.99 × 5 and minority 0.99 × 4, 0.34; Cu4, majority 0.99 × 5 and minority 0.99 × 4, 0.34; Cu3, majority 0.99 × 5 and minority 0.99 × 4, 0.34; Cu2, majority 0.99 × 5 and minority 0.99 × 4, 0.34. Other sites are left out.", "The electrons with a U may settle in several states, and this is the lowest that a search found in this cell. The orbitals with a U have less symmetry than the starting structure, and the atoms were free to follow.", "Whether the band gap is direct is left open, since the calculated cell, of 112 atoms, is nearly 4 copies of a smaller one, whose bands it folds together."]}, "run_times": {"relaxation_and_ground_state": ["The learned potential PET-OMat, first guess at the structure, which DFT may not use (56 atoms): 10 s on 4 vCPUs (Intel Xeon).", "r²SCAN+U single point, 3 runs (56 atoms, 16 k-points, spin-polarised): 13 to 81 min each on 16 vCPUs (Intel Xeon), summing to 1.9 h.", "r²SCAN+U search for the lowest filling of the orbitals, 4 runs (spin-polarised, light settings): from 11 min (112 atoms, 4 k-points) to 1.7 h (56 atoms, 16 k-points) on 16 vCPUs (Intel Xeon), summing to 3.5 h.", "r²SCAN+U single point, 92 runs: from 44 s (112 atoms, 6 k-points, spin-polarised, light settings) to 51 min (112 atoms, 56 k-points, spin-polarised) on 16 vCPUs, summing to 21 h.", "r²SCAN+U single point, unfinished, 3 runs (56 atoms, 16 k-points, spin-polarised): 5.0 h each on 16 vCPUs (Intel Xeon), summing to 15 h.", "r²SCAN+U single point, with its SCF unconverged (56 atoms, 16 k-points, spin-polarised): 4.0 h on 16 vCPUs (Intel Xeon).", "r²SCAN+U relaxation, 8 runs (spin-polarised): from 4.8 min (56 atoms, 84 k-points, 2 steps) to 23 min (56 atoms, 49 k-points, 13 steps) on 16 vCPUs (Intel Xeon), summing to 1.8 h.", "r²SCAN+U relaxation, 2 runs (112 atoms, 56 k-points, spin-polarised, 2 steps): 9.1 to 26 min each on 32 vCPUs.", "r²SCAN+U single point with band energies, 2 runs (112 atoms, 56 k-points, spin-polarised): 35 min (bands at 61 k-points) and 38 min (bands at 25 k-points) on 16 vCPUs (Intel Xeon).", "Together these used 799 vCPU-hours."]}}